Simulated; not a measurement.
{"formula": "Na4IrSbO6", "space_group": "C2", "property": "orbital make-up of the electronic states", "method": {"name": "r²SCAN, with Löwdin's projections of the states", "program": "our DFT code", "known_error": "In our tests on 61 crystals, our DFT code and VASP agreed within 0.05 eV on a centre and 1 point on a share nine times in ten, but another choice of orbitals often changes a share by 10 to 60% of itself, and typically moves a centre by 0.1 eV, or by 0.3 for an early metal's d and 0.7 for a metal's p."}, "notes": ["Our DFT code projects the states on free atoms' orbitals, made orthogonal by Löwdin's method, and our own script averages over energy, so counts and shares are approximate.", "A shell's centre is the mean energy of the middle 80% of its filled states, over all its element's atoms, and its marks are the means around their 10% and 90% points. Its count includes its share of the bonds, so a formally empty shell has one too.", "What a shell has below the lowest energy that is counted, as in the 2s bands of N, O and F, is left out, so its count can be short.", "Energies are from the valence-band top, and states are counted down to −12 eV, or −17 for Sb 5s. A shell may have gaps between its marks, so its centre is a mean and needn't be a level. Weight in a distant band can pull a mark far out, and the centre too.", "The shares of the highest filled and the lowest empty state are means over any states that are degenerate with them. Those within 0.3 eV can differ, since a flatter band nearby can outweigh that state.", "These states are calculated without spin–orbit coupling, which would split Ir 5d and Sb 5p.", "The remaining notes are on the crystal's structure and ground state.", "In our tests on compounds of Rh, Ir, Pd, Pt or Au with oxygen or a halogen, the gap in r²SCAN was typically 30 to 50% narrower than HSE06's, which may itself be too wide.", "With spin–orbit coupling a gap in r²SCAN is usually too narrow, so it needn't be nearer the real one than the gap without."], "caution": "Some of these results are doubtful; see the notes after them.", "values": {"filled_shells": {"Ir 5d": {"electrons_per_atom": 7.2, "centre_eV": -2.06, "lower_mark_eV": -6.0, "upper_mark_eV": -0.1}, "Sb 5s": {"electrons_per_atom": 0.8, "centre_eV": -9.11, "lower_mark_eV": -9.4, "upper_mark_eV": -4.0}, "Sb 5p": {"electrons_per_atom": 1.1, "centre_eV": -6.13, "lower_mark_eV": -6.6, "upper_mark_eV": -3.7}, "O 2p": {"electrons_per_atom": 5.1, "centre_eV": -4.02, "lower_mark_eV": -6.4, "upper_mark_eV": -2.3}}, "shares_within_0.3_eV_of_the_valence_band_top_percent": {"Ir 5d": 69, "O 2p": 28, "Sb 5p": 1, "the rest": 2}, "shares_within_0.3_eV_of_the_conduction_band_bottom_percent": {"O 2p": 22, "Sb 5s": 12, "Ir 5d": 7, "the rest": 59}, "shares_of_the_highest_filled_state_percent": {"Ir 5d": 65, "O 2p": 33, "Sb 5p": 1, "the rest": 1}, "shares_of_the_lowest_empty_state_percent": {"O 2p": 18, "Sb 5s": 11, "Ir 5d": 7, "the rest": 64}}, "structure": {"cell": {"a": 5.471, "b": 9.469, "c": 5.618, "beta": 109.06}, "sites": [["Na", "2a", 0, 0, 0], ["Na", "2a", 0, 0.3179, 0], ["Na", "2a", 0, 0.6726, 0], ["Na", "2b", 0, 0.161, 0.5], ["Ir", "2b", 0, 0.8286, 0.5], ["Sb", "2b", 0, 0.4946, 0.5], ["O", "4c", 0.2068, 0.6564, 0.7096], ["O", "4c", 0.2394, 0.4817, 0.2908], ["O", "4c", 0.2447, 0.3461, 0.7091]], "relaxed_in": "r²SCAN", "starting_structure": "a calculated one from the Open Quantum Materials Database"}, "ground_state": {"method": "r²SCAN", "program": "our DFT code", "energy_above_hull_meV_per_atom": 2, "magnetic_order": "none"}, "notes_on_the_results": {"notes": ["The rest of the states lies in shells that aren't named, such as most elements' outer s, or in no orbital, as between the atoms. At the conduction-band bottom it is so large that the named shells are a poor description. Most metals' empty p shells aren't projected on, so their neighbours' counts and shares take in part of that weight."]}, "run_times": {"this_property": ["Our DFT code, r²SCAN single point with density of states (12 atoms, 180 k-points, 1,584-point k-mesh for the density of states): 43 s on 16 vCPUs (Intel Xeon)."]}}